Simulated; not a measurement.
{"formula": "La2MgS4", "space_group": "Pnma", "property": "effective masses", "method": {"name": "r²SCAN+rVV10 without spin–orbit coupling or phonons, as the bare bands' conductivity masses, averaged over each edge's carriers at 300 K", "program": "The DFT code and BoltzTraP2 26.3.1", "known_error": "In our tests against HSE06 with spin–orbit coupling, r²SCAN's mean masses were 8% off for the electrons of 12 semiconductors and 13% off for the holes of nine, which were mostly too light."}, "notes": ["A carrier's mass is the harmonic mean over directions.", "The distance to the next band is the least at one k-point, among the states within 0.1 eV of the edge.", "The remaining notes are on the crystal's structure and ground state.", "The gap in r²SCAN+rVV10 is typically 20 to 30% too narrow, by our tests."], "values": {"electron_mass_mₑ": 1.2, "electron_masses_by_direction_mₑ": {"along b": 0.6, "along c": 2.1, "along a": 2.6}, "electron_density_of_states_mass_mₑ": 1.3, "effective_density_of_conduction_states_at_300_K_per_cm3": 3.9e+19, "conduction_bottom_at": "Γ", "distance_to_the_next_conduction_band_eV": 0.0, "hole_mass_mₑ": 2.5, "hole_masses_by_direction_mₑ": {"along b": 1.6, "along a": 2.6, "along c": 5.9}, "hole_density_of_states_mass_mₑ": 5.1, "effective_density_of_valence_states_at_300_K_per_cm3": 2.9e+20, "valence_top_at": "Γ", "distance_to_the_next_valence_band_eV": 0.0}, "structure": {"cell": {"a": 14.031, "b": 8.392, "c": 6.666}, "sites": [["La", "4a", 0, 0, 0], ["La", "4c", 0.2261, 0.25, 0.4835], ["Mg", "4c", 0.4014, 0.25, 0.9177], ["S", "4c", 0.062, 0.25, 0.7369], ["S", "4c", 0.4094, 0.25, 0.277], ["S", "8d", 0.1714, 0.5226, 0.2419]], "relaxed_in": "r²SCAN+rVV10", "starting_structure": "a calculated one from the Materials Project"}, "ground_state": {"method": "r²SCAN+rVV10", "program": "dft", "energy_above_hull_meV_per_atom": 102, "magnetic_order": "none"}, "notes_on_the_results": {"notes": ["The remaining notes are on the crystal's structure and ground state.", "Another structure of this formula, one from the Materials Project in space group Pca2_1, lies 22 meV per atom below the crystal."]}, "run_times": {"this_property": ["r²SCAN+rVV10 single point with band energies, 5 runs (28 atoms, 18 k-points): from 23 s (bands at 24 k-points) to 2.1 min (bands at 320 k-points) on 16 vCPUs (AMD EPYC), summing to 6.2 min.", "BoltzTraP2, band interpolation and Boltzmann transport (28 atoms, 17 bands, 404 irreducible k-points): 5 s on 4 vCPUs (Intel Xeon).", "Together these used 1.7 vCPU-hours."]}}